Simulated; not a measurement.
{"material": "amorphous Si₇₇Zr₁₂Ti₁₁ oxide", "family": "silicate glasses and oxynitrides", "design": {"base": "Si", "second": "Zr", "second_percent": 12, "third": "Ti", "third_percent": 11, "fourth": null, "fourth_percent": 0, "nitrogen": 0}, "nominal_atomic_percent": {"O": 66.67, "Si": 25.67, "Ti": 3.67, "Zr": 4.0}, "method": "One cell of this glass, which learned potentials quenched from the melt and DFT then relaxed. One cell's values scatter about the glass's. Springs kept the hot anions from pairing. So fast a quench leaves more disorder than a real glass has, and the composition may really crystallise or unmix. VASP then calculated the cells in r²SCAN+rVV10 at one k-point, without spin. A cell counts as relaxed if no force is over 0.15 eV/Å. A learned potential proposes how the ions follow a strain or a field, and directions in which it slides are pinned. That can leave one cell's modulus a fifth too high. The moduli are Voigt's averages, an upper bound. Neighbours are counted within 1.32 times the cation's usual distance to its three nearest anions, and their means are over the cations. The mean bond length averages each kind of bond's median. The formation energy is from the elements' crystals and molecules, whose runs had their own cutoff and k-meshes, with no correction. The electrons' responses are plain r²SCAN's. The spectrum is of independent electrons on a finer mesh, with the empty bands raised by HSE06's shift. Tauc's line is fitted where α is 30,000 to 100,000 per cm, and no gap is given where it ends well below the cells' lowest transitions. The index is at 633 nm, from ε∞ in a finite field, with that spectrum's dispersion.", "check_against_measurements": {"summary": "Against measurements on dense films and bulk glasses of oxides and oxynitrides, this method's mean error, and its root-mean-square error in a change, were: density 1% low and 5% (45 cases); Young's modulus 18% low and 21% (29 cases); index 1% high and 3% (34 cases); dielectric constant κ 3% low and 37% (76 cases); Tauc gap 13% low and 23% (31 cases, and 1 with no value). Over amorphous materials of all sorts, they were 1% high and 2% for 50 bond lengths, and 1% high and 13% for 53 coordination numbers. No formation energy or thermal conductivity was compared.", "properties": {"density": {"bar": "met", "least_change_taken_as_resolved": "12%"}, "Young's modulus": {"bar": "missed, with an error in a change of 21% (23% among films), against a bar of 11% and 64% for predicting no change", "least_change_taken_as_resolved": "26%"}, "refractive index": {"bar": "missed, with an error in a change of 4.1% among films, against a bar of 3.5% and 19% for predicting no change", "least_change_taken_as_resolved": "7%"}, "dielectric constant κ": {"bar": "missed, with an error in a change of 37% (45% among films), against a bar of 15% and 90% for predicting no change", "least_change_taken_as_resolved": "45%"}, "Tauc gap": {"bar": "missed, with an error in a change of 23%, against a bar of 9% and 39% for predicting no change", "least_change_taken_as_resolved": "26%"}, "mean bond length": {"bar": "missed, with an error in a change of 2.7% among films, against a bar of 2% and 22% for predicting no change", "least_change_taken_as_resolved": "4%"}, "mean coordination number": {"bar": "missed, with an error in a change of 13% (15% among films), against a bar of 10% and 69% for predicting no change", "least_change_taken_as_resolved": "17%"}}}, "atoms_in_the_cell": {"O": 68, "Si": 26, "Ti": 4, "Zr": 4}, "density_g_per_cm3": 2.511, "youngs_modulus_gpa": 53.681, "mean_coordination": 4.118, "mean_bond_length_angstrom": 1.695, "formation_energy_ev_per_atom": -3.061, "bulk_modulus_gpa": 27.36, "shear_modulus_gpa": 22.882, "failures": [], "structure_from_the_learned_potential": {"cubic_cell_side_angstrom": 11.678, "positions_angstrom": {"O": [[0.052, 9.068, 5.874], [4.446, 2.146, 8.076], [7.98, 7.209, 4.397], [6.521, 11.329, 9.589], [6.392, 7.997, 2.422], [3.616, 1.021, 2.882], [1.906, 3.811, 2.515], [3.028, 1.005, 10.057], [6.202, 5.344, 4.692], [4.109, 9.001, 0.785], [9.981, 7.323, 6.569], [9.051, 0.063, 9.102], [6.294, 3.999, 8.43], [7.253, 9.719, 4.423], [8.863, 3.208, 1.38], [6.688, 10.917, 6.901], [8.437, 5.289, 6.124], [0.741, 9.329, 11.237], [2.571, 10.88, 5.475], [8.328, 9.205, 8.961], [9.589, 5.788, 8.559], [8.555, 4.752, 3.554], [2.352, 7.793, 2.354], [11.672, 7.303, 9.65], [2.211, 2.177, 0.666], [11.076, 10.542, 1.566], [1.009, 4.918, 8.873], [8.177, 0.488, 11.588], [4.564, 4.274, 6.459], [10.108, 8.28, 11.413], [10.853, 4.688, 10.724], [9.278, 0.537, 2.569], [8.799, 8.748, 2.396], [10.821, 9.769, 9.225], [6.713, 4.584, 1.786], [2.174, 0.849, 7.586], [3.825, 4.522, 8.941], [0.818, 0.243, 11.418], [0.885, 6.952, 7.227], [6.567, 1.539, 2.101], [2.516, 7.013, 9.374], [5.676, 9.089, 8.55], [0.939, 2.542, 10.104], [0.201, 0.868, 2.961], [8.843, 5.995, 1.226], [3.59, 5.374, 4.308], [4.907, 9.657, 5.611], [5.018, 3.067, 4.211], [4.29, 3.495, 1.443], [10.444, 10.651, 4.255], [7.407, 8.165, 11.38], [5.438, 7.069, 10.226], [2.518, 4.78, 11.608], [7.47, 7.0, 7.841], [4.325, 11.25, 8.205], [5.78, 3.926, 11.017], [8.184, 4.455, 10.258], [2.785, 8.203, 5.136], [7.357, 2.069, 9.76], [5.869, 0.271, 4.612], [1.887, 1.742, 5.14], [4.773, 5.917, 0.71], [9.696, 10.402, 6.899], [10.431, 3.359, 8.819], [2.007, 10.393, 1.54], [0.175, 0.008, 6.193], [0.321, 6.688, 4.75], [3.744, 9.808, 3.317]], "Si": [[1.72, 0.445, 6.092], [1.098, 6.546, 8.761], [6.226, 10.566, 5.366], [3.46, 9.653, 4.911], [4.766, 3.72, 7.929], [1.761, 1.455, 10.953], [3.493, 0.914, 8.499], [0.71, 10.555, 0.605], [6.889, 3.582, 9.863], [5.826, 10.675, 8.275], [0.12, 3.819, 9.652], [10.677, 11.463, 2.866], [8.855, 6.374, 7.253], [2.689, 3.706, 1.095], [10.899, 10.447, 5.804], [5.447, 4.434, 0.857], [9.643, 4.582, 9.608], [8.336, 4.626, 1.953], [9.453, 10.278, 8.505], [7.803, 0.541, 10.015], [11.251, 8.676, 10.336], [3.036, 9.229, 1.981], [7.575, 8.457, 3.455], [11.53, 7.478, 6.091], [7.782, 5.628, 4.683], [4.829, 4.523, 4.89]], "Ti": [[8.231, 1.458, 1.458], [5.262, 1.482, 3.402], [6.926, 8.029, 9.237], [8.834, 7.792, 0.839]], "Zr": [[2.182, 6.736, 4.024], [1.866, 1.868, 3.184], [5.602, 7.768, 0.601], [3.75, 5.849, 10.318]]}}, "structure_relaxed_by_dft": {"cubic_cell_side_angstrom": 11.623, "positions_angstrom": {"O": [[0.084, 9.05, 5.832], [4.496, 2.05, 8.021], [7.958, 7.108, 4.368], [6.479, 11.368, 9.528], [6.348, 7.935, 2.424], [3.547, 0.993, 2.824], [1.841, 3.888, 2.517], [3.008, 1.053, 10.033], [6.229, 5.206, 4.714], [4.111, 9.026, 0.756], [9.942, 7.33, 6.497], [9.033, 0.082, 9.055], [6.285, 3.947, 8.418], [7.227, 9.616, 4.445], [8.773, 3.172, 1.301], [6.637, 10.837, 6.891], [8.47, 5.231, 6.127], [0.762, 9.285, 11.199], [2.562, 10.813, 5.469], [8.302, 9.174, 8.938], [9.519, 5.925, 8.579], [8.567, 4.655, 3.541], [2.368, 7.754, 2.293], [0.11, 7.286, 9.561], [2.126, 2.238, 0.668], [10.982, 10.507, 1.543], [1.024, 4.888, 8.778], [8.146, 0.383, 11.56], [4.531, 4.216, 6.453], [10.086, 8.186, 11.306], [10.829, 4.74, 10.675], [9.195, 0.565, 2.584], [8.768, 8.691, 2.392], [10.806, 9.727, 9.165], [6.654, 4.558, 1.844], [2.154, 0.855, 7.568], [3.797, 4.372, 8.954], [0.791, 0.257, 11.366], [0.903, 6.886, 7.102], [6.471, 1.521, 2.055], [2.617, 6.954, 9.188], [5.652, 9.046, 8.623], [0.86, 2.533, 10.034], [0.189, 0.876, 2.948], [8.778, 5.953, 1.218], [3.62, 5.353, 4.278], [4.868, 9.535, 5.622], [4.934, 2.997, 4.195], [4.208, 3.508, 1.456], [10.377, 10.597, 4.225], [7.394, 8.142, 11.339], [5.488, 6.957, 10.181], [2.464, 4.827, 11.537], [7.403, 7.027, 7.707], [4.258, 11.134, 8.212], [5.752, 3.904, 11.013], [8.123, 4.565, 10.242], [2.725, 8.124, 5.068], [7.446, 2.118, 9.838], [5.795, 0.199, 4.58], [1.915, 1.742, 5.115], [4.736, 5.913, 0.735], [9.64, 10.354, 6.856], [10.315, 3.452, 8.759], [1.974, 10.365, 1.575], [0.164, 0.039, 6.153], [0.276, 6.672, 4.635], [3.746, 9.761, 3.313]], "Si": [[1.719, 0.447, 6.068], [1.165, 6.51, 8.635], [6.177, 10.457, 5.363], [3.428, 9.57, 4.899], [4.763, 3.638, 7.912], [1.713, 1.485, 10.902], [3.474, 0.885, 8.481], [0.695, 10.517, 0.613], [6.884, 3.601, 9.871], [5.783, 10.619, 8.272], [0.092, 3.839, 9.574], [10.598, 11.423, 2.849], [8.82, 6.399, 7.201], [2.618, 3.763, 1.092], [10.845, 10.411, 5.768], [5.395, 4.425, 0.901], [9.585, 4.685, 9.592], [8.283, 4.58, 1.944], [9.428, 10.236, 8.464], [7.799, 0.553, 9.987], [11.248, 8.625, 10.265], [3.037, 9.211, 1.966], [7.549, 8.373, 3.451], [11.486, 7.458, 5.996], [7.798, 5.528, 4.68], [4.815, 4.461, 4.886]], "Ti": [[8.147, 1.43, 1.433], [5.189, 1.417, 3.377], [6.929, 7.962, 9.199], [8.821, 7.747, 0.827]], "Zr": [[2.154, 6.653, 3.932], [1.835, 1.912, 3.171], [5.578, 7.75, 0.597], [3.765, 5.795, 10.243]]}}, "run_times": ["melt and quench on the learned potential PET-MAD-S 1.6 (with VASP's single points, to correct its pressure), 6 runs (99 to 102 atoms): 5,128 to 7,530 s each on 4 vCPUs (AMD EPYC).", "r²SCAN+rVV10 relaxation in VASP, 6 runs (99 to 102 atoms): 432 to 2,558 s each on 16 vCPUs (AMD EPYC, Intel Xeon).", "r²SCAN response to a field in VASP, 4 runs (99 to 102 atoms): 1,857 to 4,649 s each on 16 vCPUs (AMD EPYC).", "r²SCAN+rVV10 force constants in VASP, 4 runs (99 to 102 atoms): 584 to 766 s each on 16 vCPUs (AMD EPYC, Intel Xeon).", "r²SCAN+rVV10 elastic constants in VASP, 6 runs (99 to 102 atoms): 681 to 1,827 s each on 16 vCPUs (AMD EPYC).", "HSE06 levels in VASP, 4 runs (99 to 102 atoms): 85 to 255 s each on 16 vCPUs (AMD EPYC, Intel Xeon).", "r²SCAN optical spectrum in VASP, 4 runs (99 to 102 atoms): 551 to 1,025 s each on 16 vCPUs (AMD EPYC, Intel Xeon).", "r²SCAN response to a field in VASP (again, by damped steps, as the Born charges had missed their sum rule), 2 runs (99 atoms): 3,027 to 3,249 s each on 16 vCPUs (AMD EPYC)."]}